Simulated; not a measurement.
{"formula": "Tl2Mn(SeO4)2·6H2O", "space_group": "P2_1/c", "property": "a calculation that gave no result", "of": {"calculation": "Bader's analysis"}, "method": {"name": "Bader's analysis, for the crystal as relaxed in r²SCAN+U (U = 1.7 eV on Mn)", "program": "dft"}, "notes": ["The remaining notes are on the crystal's structure and ground state.", "In our tests on oxides of divalent Mn or Ni, the gap in r²SCAN with a U was mostly too narrow, by up to 1.8 eV.", "With spin–orbit coupling a gap in r²SCAN+U is usually too narrow, so it needn't be nearer the real one than the gap without.", "r²SCAN+U can choose the wrong magnetic order, or give one to a crystal that really has none."], "caution": "The crystal's structure or ground state is in some doubt; see the notes after the results.", "structure": {"cell": {"a": 6.339, "b": 12.655, "c": 9.39, "beta": 104.95}, "sites": [["Tl", "4e", 0.3485, 0.1564, 0.6412], ["Mn", "2a", 0, 0, 0], ["H", "4e", 0.0015, 0.1907, 0.8526], ["H", "4e", 0.0685, 0.6016, 0.7678], ["H", "4e", 0.1041, 0.1234, 0.2546], ["H", "4e", 0.3242, 0.0867, 0.2205], ["H", "4e", 0.3367, 0.6449, 0.5226], ["H", "4e", 0.3458, 0.5613, 0.4009], ["Se", "4e", 0.266, 0.6324, 0.0877], ["O", "4e", 0.0316, 0.6755, 0.1128], ["O", "4e", 0.0302, 0.1171, 0.8299], ["O", "4e", 0.1732, 0.1084, 0.1748], ["O", "4e", 0.2262, 0.5643, 0.9343], ["O", "4e", 0.3037, 0.5708, 0.4935], ["O", "4e", 0.3908, 0.555, 0.2258], ["O", "4e", 0.4285, 0.7337, 0.0835]], "relaxed_in": "r²SCAN+U (U = 1.7 eV on Mn)", "starting_structure": "a calculated one from the Open Quantum Materials Database"}, "ground_state": {"method": "r²SCAN+U", "program": "dft", "energy_above_hull_meV_per_atom": 3, "magnetic_order": "ferromagnetic", "kind_of_order_is_decided_in_this_method": false}, "notes_on_the_results": {"notes": ["The DFT code has no result, since this run didn't finish.", "The remaining notes are on the crystal's structure and ground state.", "The magnetic order is undecided, since the lowest states are too close to rank with confidence.", "The ground state's band edges weren't searched for again with spin–orbit coupling, so its gap with that may be too wide."]}, "run_times": {"this_calculation": ["r²SCAN+U single point with Bader charges, stopped by an error, 2 runs (62 atoms, 63 k-points, spin-polarised): 4.3 to 4.4 min each on 16 vCPUs (AMD EPYC).", "r²SCAN+U single point with Bader charges, stopped by an error (62 atoms, 63 k-points, spin-polarised): 4.9 min on 32 vCPUs (AMD EPYC).", "Together these used 5.0 vCPU-hours."]}}